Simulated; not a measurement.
{"film": "amorphous In₂O₃ (in cells of 150 atoms)", "defect": "one added H", "series": "Added H atoms in amorphous In₂O₃ (in cells of 150 atoms), from site to site", "method": "Plane-wave PAW DFT in our DFT code, at the one k-point (¼, ¼, ¼) and at the film's own fixed lattice. r²SCAN found the structures, with the middle of a smooth cutoff at 330 eV in the searches and then at 540 eV. HSE06, DD-PBE0 and HISS are single points at those structures, at 510 eV. DD-PBE0 has 1/ε∞ = 0.238 of exact exchange, by the film's calculated ε∞, and HISS is a double range-separated hybrid. An even number of electrons was relaxed without spin, and then tested for a lower magnetic state in r²SCAN, but in the hybrids only at saddles with a narrow gap. \"HSE06, relaxed\" is no single point, but has each structure converged again in HSE06. At each charge DFT relaxed starting structures about the site, and for a full shell that stayed there a learned potential proposed more. The lowest form at the site was taken, which needn't be the lowest in the cell. Where hops were searched, it then settled, step by step, into any lower minimum that it reaches with its electrons kept, either over less than 0.2 eV or, if that minimum is no hop away, by a way no higher than its lowest hop. Values are for the settled form unless they say otherwise. H was searched throughout one sphere, of radius 3.5 Å about an O, so its forms lie at different places. At +1 it's a hydroxyl. At −1 it was searched as H⁻ on metal, and separately as a hydroxyl beside two electrons that metals trap within 4.2 Å of the H, and a level takes the lower of those in each method unless it says otherwise. That second search mostly began by drawing two metals together as the O between them made way, or by making room for a lone pair on any Sn, Sb or Ge. It had no learned potential, hops or settling, so how fast its form arises is unknown, and charge 0 wasn't started from it. A hop moves an O or H by over 1.5 Å to another site, or changes what an H is bonded to. It keeps any trapped electrons at every minimum and saddle on its way, and in r²SCAN has a barrier back of at least 0.15 eV. Its barrier is r²SCAN's highest saddle over the start, with no zero-point energy or correction for images. Where it has several, those within 0.1 eV of that one were tested too, and some lower ones, as where its prefactor is large. Its rate adds the waiting time over any of them that lengthens the wait by a quarter or more in some method. An untested one may still be the slowest. A rate is along that one way, and counts no time in any minimum but the start. A hop's end may fall further. A single hop may be undone, so these aren't the activation energies of diffusion. Climbing-image nudged elastic bands (NEBs) ran towards the likeliest neighbouring minima. A saddle was sought at each hump, and any that converged was relaxed down both sides, until saddles, or NEBs with no hump, joined the two ends, or a few rounds had run. The lowest hops found are given, with each sort of end in turn. Rates are from harmonic transition-state theory with quantum modes and no thermal expansion, times Skodje and Truhlar's tunnelling factor for a parabolic barrier. A prefactor is one saddle's rate divided by exp(−barrier/kT), so it includes the zero-point energy, which the barrier leaves out. Every method's rate has r²SCAN's prefactor, in which any other mode within 15 cm⁻¹ of zero counts as 15. The modes are the whole cell's, at the lower cutoff. Structures and charges are r²SCAN's. A metal counts as bonded to O and to H within 2.65 and 2.45 Å for In. A bond to O is broken or made if it passes that by 0.15 Å on both sides. Coordinates are in Å from the O, the vacant site, the H or the middle of two H.", "film's_making": "The film is modelled by 6 cubic and periodic cells of 150 atoms, with no surface and no hydrogen of their own. They're fully oxidised (In at +3), so no cation dopes them, and they have no carriers. A learned potential cooled each from a melt, at 30 K/ps from 1,900 to 700 K, at no pressure. 6 more of this film's cells were dropped for beginning to crystallise. r²SCAN relaxed the cells to zero pressure, though a cube keeps a shear stress, mostly of 1 to 2 GPa, and aged them: it put a vacancy (neutral, and +2) or a proton at each O, or a hydride beside each metal atom, relaxed, undid that and relaxed again, and kept forms that were over 0.04 eV lower with no O–O or metal–metal bond. A wider search can still find lower ones. A sputtered or ALD film isn't made so, and its structure may differ.", "known_errors": "A random sample of defects was repeated, across some tens of amorphous oxides of In or Sn with various other cations. At the same structures, 55 r²SCAN barriers differed in VASP by 0.04 eV (root mean square; 5% of their mean). Against the RPA at the same structures, 227 barriers differed by 14% of their mean in r²SCAN, 8% in HSE06, 7% in DD-PBE0 and 18% in HISS (root mean squares). On average r²SCAN's were 7% lower, and HISS's 7% higher. The following tests are of the same methods in amorphous In–Ga–Zn oxides, and not in this film. At 34 sites r²SCAN's search was repeated with twice the effort and another seed. Of their 50 lowest barriers, 37 stayed within 0.05 eV. The rest moved by a median of 24%, and three several-fold, mostly as the defect began in another form. At the full cutoff and with opposite finite differences, 12 hops' r²SCAN prefactors moved by 0.08 of a decade (root mean square; 20%), but the harmonic approximation itself wasn't tested. Converged again in cells eight times as large, in r²SCAN at the lower cutoff, 61 barriers moved by 0.10 eV (root mean square; 12% of their mean), and most where the defect rearranges the film widely. Nine more had saddles whose filled level lay over r²SCAN's conduction edge or within 0.3 eV of it, and at least four of those ionised. Even with their electrons kept at the defect, the nine fell by 25% on average (17% in HSE06 at those structures), and two by over 75%. ", "lab_check": "Nothing that this method gives for defects in this film has been checked against measurements. Against six measured amorphous oxides with Sn or Mg, HSE06's gaps were on average 31% too narrow, and HISS's and DD-PBE0's 12 and 15% off (root mean squares). What follows is of the same method in oxides of In, Ga and Zn alone. We found no measurement of single hops in a film, or of H⁻'s, so only H⁺'s long-range diffusion was tested. For H⁺ in crystalline In₂O₃, HSE06's diffusivity at 450 °C was 6 times the measured one, within our bar of 30 times, but its activation energy was 44% (0.21 eV) too high, which misses our bar of 25%. In amorphous InGaZnO₄, HSE06's diffusivity (a geometric mean of eight cells) was off from four measured ones by a factor of 12 (from the logarithms' root mean square), within the bar of 30, being about 12 times too low at 100 °C and 19 times too high at 400. Its activation energy was 54% (0.44 eV) over the slope through those four, which misses the bar of 25%, and the other methods' were 46 to 68% over. The search was widened after the first comparison, in which HSE06 had a factor of 14 and 61%. The four are from one study, by way of a later paper's figure, of films rich in H whose ratio we took to be 1:1:1, and don't lie on one line: deuterium's slope up to 200 °C is 0.89 eV, and H's from 300 °C is 1.29. In crystalline ZnO, where we set no bar as measured slopes disagree, HSE06's diffusivity at 300 °C was about 85 times two measured ones, which traps may lower. Models of films' anneals and transistors' drift that were built on like calculations have missed their tests against measurements.", "cell": {"atoms": "In60 O90", "side_Å": 12.58, "film's_density_g/cm³": 7.01}, "site": "cell 4, site 148, an O that was chosen at random, apart from its cell's others", "charges": [{"charge": "+1", "start": {"hydrogen_is": "a hydroxyl", "hydrogen": [{"nearest_O_Å": 0.972, "next_O_Å": 2.44, "between_those_O_Å": 3.39, "nearest_O's_metals": "In at 2.28 Å (6 O), In at 2.31 Å (6 O), In at 2.41 Å (6 O)", "Bader_charge_e": 0.57}]}, "search": "14 relaxations at neighbouring places, 35 NEBs and 40 saddles", "hops": [{"hop": "the proton moves to another O", "saddles_on_the_way": 1, "H_moves_Å": [1.5], "film's_change": {"furthest_move": "In by 0.27 Å"}, "saddle": {"its_unstable_mode_moves_most": "H", "hydrogen": [{"nearest_O_Å": 1.222, "next_O_Å": 1.35, "between_those_O_Å": 2.57, "nearest_O's_metals": "In at 2.21 Å (6 O), In at 2.25 Å (5 O), In at 2.43 Å (5 O)", "Bader_charge_e": 0.6}], "atoms_within_3.5_Å_of_the_moving_H_xyz": "H 0.00 0.00 0.00; O 1.00 -0.47 -0.52; O -1.13 0.57 0.46; In 1.34 1.75 -1.45; O -1.24 -0.65 -2.37; In -2.63 -0.57 -0.74; In 0.79 -1.33 -2.54; O 2.58 1.62 0.16; O -2.12 -2.35 0.37; O -0.54 2.67 -1.66; In 2.95 -1.20 0.34; In -1.93 2.68 -0.11; In -0.08 -3.30 0.19; In -1.61 1.13 2.74", "imaginary_wavenumber_cm⁻¹": 1312}, "end": {"hydrogen_is": "a hydroxyl", "hydrogen": [{"nearest_O_Å": 0.972, "next_O_Å": 2.56, "between_those_O_Å": 3.47, "nearest_O's_metals": "In at 2.18 Å (6 O), In at 2.21 Å (6 O)", "Bader_charge_e": 0.58}]}, "end_over_the_start_eV": {"r²SCAN": 0.29, "HSE06": 0.28, "DD-PBE0": 0.28, "HISS": 0.29, "HSE06, relaxed": 0.28}, "barrier_eV": {"r²SCAN": 0.85, "HSE06": 0.95, "DD-PBE0": 0.94, "HISS": 1.15, "HSE06, relaxed": 0.94}, "barrier's_range_across_methods": {"eV": 0.31, "percent_of_their_mean": 32}, "zero-point_change_eV": -0.17, "rates": {"100 °C": {"prefactor_THz": 24000.0, "log10_of_the_rate_per_second": {"r²SCAN": 5.0, "HSE06": 3.6, "DD-PBE0": 3.7, "HISS": 0.8, "HSE06, relaxed": 3.6}, "range_in_decades": 4.1, "H's_rate_over_D's": 8.8}, "250 °C": {"prefactor_THz": 3200.0, "log10_of_the_rate_per_second": {"r²SCAN": 7.4, "HSE06": 6.4, "DD-PBE0": 6.5, "HISS": 4.4, "HSE06, relaxed": 6.4}, "range_in_decades": 2.9, "H's_rate_over_D's": 3.9}, "400 °C": {"prefactor_THz": 1300.0, "log10_of_the_rate_per_second": {"r²SCAN": 8.8, "HSE06": 8.0, "DD-PBE0": 8.1, "HISS": 6.5, "HSE06, relaxed": 8.1}, "range_in_decades": 2.3, "H's_rate_over_D's": 2.8}}, "notes": ["Its prefactor is unusually large, as the modes are much softer at the saddle. The harmonic rate may be too high."]}, {"hop": "the proton moves to another O", "saddles_on_the_way": 1, "H_moves_Å": [1.65], "film's_change": {"furthest_move": "O by 0.97 Å", "move_over_0.5_Å": "3 O", "bonds_broken": "3 In–O", "bonds_made": "2 In–O"}, "saddle": {"its_unstable_mode_moves_most": "H", "hydrogen": [{"nearest_O_Å": 1.158, "next_O_Å": 1.33, "between_those_O_Å": 2.43, "nearest_O's_metals": "In at 2.16 Å (5 O), In at 2.20 Å (5 O), In at 2.20 Å (6 O)", "Bader_charge_e": 0.61}], "atoms_within_3.5_Å_of_the_moving_H_xyz": "H 0.00 0.00 0.00; O 0.20 -0.47 1.04; O -0.70 0.71 -0.89; In -1.09 1.24 1.55; In -1.36 -2.02 0.93; O -2.55 -0.29 1.11; In -1.94 -0.52 -2.19; O -1.44 -2.34 -1.18; O 0.71 2.43 1.64; In 1.88 -1.45 1.99; O 0.31 -3.23 0.68; In -1.26 2.67 -1.59; O 2.38 -0.45 -2.48", "imaginary_wavenumber_cm⁻¹": 942}, "end": {"hydrogen_is": "a hydroxyl", "hydrogen": [{"nearest_O_Å": 0.979, "next_O_Å": 2.07, "between_those_O_Å": 2.72, "nearest_O's_metals": "In at 2.17 Å (5 O), In at 2.25 Å (6 O), In at 2.25 Å (5 O)", "Bader_charge_e": 0.6}]}, "end_over_the_start_eV": {"r²SCAN": 0.72, "HSE06": 0.7, "DD-PBE0": 0.7, "HISS": 0.71, "HSE06, relaxed": 0.68}, "barrier_eV": {"r²SCAN": 0.91, "HSE06": 0.91, "DD-PBE0": 0.91, "HISS": 1.01, "HSE06, relaxed": 0.89}, "barrier's_range_across_methods": {"eV": 0.12, "percent_of_their_mean": 13}, "zero-point_change_eV": -0.11, "rates": {"100 °C": {"prefactor_THz": 200.0, "log10_of_the_rate_per_second": {"r²SCAN": 2.0, "HSE06": 2.1, "DD-PBE0": 2.0, "HISS": 0.7, "HSE06, relaxed": 2.3}, "range_in_decades": 1.6, "H's_rate_over_D's": 4.3}, "250 °C": {"prefactor_THz": 62.0, "log10_of_the_rate_per_second": {"r²SCAN": 5.0, "HSE06": 5.1, "DD-PBE0": 5.0, "HISS": 4.1, "HSE06, relaxed": 5.2}, "range_in_decades": 1.2, "H's_rate_over_D's": 2.9}, "400 °C": {"prefactor_THz": 33.0, "log10_of_the_rate_per_second": {"r²SCAN": 6.7, "HSE06": 6.7, "DD-PBE0": 6.7, "HISS": 6.0, "HSE06, relaxed": 6.9}, "range_in_decades": 0.9, "H's_rate_over_D's": 2.4}}}, {"hop": "the proton moves to another O", "saddles_on_the_way": 1, "H_moves_Å": [1.36], "film's_change": {"furthest_move": "O by 0.65 Å", "move_over_0.5_Å": "1 O", "bonds_broken": "1 In–O"}, "saddle": {"its_unstable_mode_moves_most": "H", "hydrogen": [{"nearest_O_Å": 1.216, "next_O_Å": 1.27, "between_those_O_Å": 2.41, "nearest_O's_metals": "In at 2.15 Å (6 O), In at 2.15 Å (6 O), In at 2.27 Å (6 O)", "Bader_charge_e": 0.59}], "atoms_within_3.5_Å_of_the_moving_H_xyz": "H 0.00 0.00 0.00; O -0.02 -0.56 -1.08; O -0.57 0.47 1.03; In -1.97 -0.84 -0.22; O 0.30 2.39 -1.15; In -1.12 2.46 0.41; In 2.21 1.36 -1.01; In -0.59 0.87 -2.59; O 2.69 -0.70 -0.48; O -2.36 1.05 -1.32; O -1.32 -2.61 0.87; In 1.72 -1.64 -2.05; O 1.58 0.47 -2.94", "imaginary_wavenumber_cm⁻¹": 1197}, "end": {"hydrogen_is": "a hydroxyl", "hydrogen": [{"nearest_O_Å": 0.977, "next_O_Å": 2.13, "between_those_O_Å": 2.74, "nearest_O's_metals": "In at 2.16 Å (6 O), In at 2.17 Å (6 O), In at 2.29 Å (6 O)", "Bader_charge_e": 0.59}]}, "end_over_the_start_eV": {"r²SCAN": 0.79, "HSE06": 0.84, "DD-PBE0": 0.83, "HISS": 0.92, "HSE06, relaxed": 0.84}, "barrier_eV": {"r²SCAN": 1.06, "HSE06": 1.15, "DD-PBE0": 1.15, "HISS": 1.33, "HSE06, relaxed": 1.15}, "barrier's_range_across_methods": {"eV": 0.27, "percent_of_their_mean": 23}, "zero-point_change_eV": -0.14, "rates": {"100 °C": {"prefactor_THz": 790.0, "log10_of_the_rate_per_second": {"r²SCAN": 0.6, "HSE06": -0.6, "DD-PBE0": -0.6, "HISS": -3.1, "HSE06, relaxed": -0.6}, "range_in_decades": 3.7, "H's_rate_over_D's": 5.3}, "250 °C": {"prefactor_THz": 170.0, "log10_of_the_rate_per_second": {"r²SCAN": 4.0, "HSE06": 3.2, "DD-PBE0": 3.2, "HISS": 1.4, "HSE06, relaxed": 3.2}, "range_in_decades": 2.6, "H's_rate_over_D's": 3.3}, "400 °C": {"prefactor_THz": 82.0, "log10_of_the_rate_per_second": {"r²SCAN": 6.0, "HSE06": 5.3, "DD-PBE0": 5.3, "HISS": 3.9, "HSE06, relaxed": 5.3}, "range_in_decades": 2.0, "H's_rate_over_D's": 2.5}}}]}, {"charge": "−1", "start": {"hydrogen_is": "H on metal", "hydrogen": [{"nearest_O_Å": 2.559, "its_metals": "In at 1.81 Å (5 O)", "Bader_charge_e": -0.43}]}, "search": "22 relaxations at neighbouring places, 14 NEBs and 19 saddles", "ionising": "It can give electrons to the conduction band, as it becomes a hydroxyl. In r²SCAN the lowest such way found has its top 0.49 eV over the start. That is only an upper bound, and has no rate, since the band lies well over its true edge at this k-point. That way is lower than any hop that was found at this charge, so in r²SCAN it would probably ionise first.", "hops": [{"hop": "H moves among the metals", "saddles_on_the_way": 1, "H_moves_Å": [3.14], "film's_change": {"furthest_move": "O by 0.60 Å", "move_over_0.5_Å": "3 O", "bonds_made": "2 In–O"}, "saddle": {"its_unstable_mode_moves_most": "H", "hydrogen": [{"nearest_O_Å": 2.424, "its_metals": "In at 2.19 Å (6 O), In at 2.34 Å (6 O)", "Bader_charge_e": -0.46}], "atoms_within_3.5_Å_of_the_moving_H_xyz": "H 0.00 0.00 0.00; In 0.21 -1.40 1.67; In 1.07 2.05 0.32; O 1.63 0.44 1.74; O -1.84 -0.70 1.89; O -0.94 2.32 1.27; O 1.72 -2.18 0.50; O 0.76 -0.52 -2.74; O -2.62 0.71 -1.18; In 2.15 -1.47 -1.49; In -2.66 1.07 1.01; O 1.65 1.96 -1.68; O -1.24 -3.14 0.47", "imaginary_wavenumber_cm⁻¹": 311}, "end": {"hydrogen_is": "H on metal", "hydrogen": [{"nearest_O_Å": 2.508, "its_metals": "In at 1.94 Å (6 O), In at 2.29 Å (5 O)", "Bader_charge_e": -0.48}]}, "end_over_the_start_eV": {"r²SCAN": 0.22, "HSE06": 0.25, "DD-PBE0": 0.24, "HISS": 0.26, "HSE06, relaxed": 0.22}, "barrier_eV": {"r²SCAN": 0.8, "HSE06": 0.89, "DD-PBE0": 0.89, "HISS": 1.06, "HSE06, relaxed": 0.88}, "barrier's_range_across_methods": {"eV": 0.27, "percent_of_their_mean": 29}, "zero-point_change_eV": -0.08, "rates": {"100 °C": {"prefactor_THz": 190.0, "log10_of_the_rate_per_second": {"HSE06": 2.2, "DD-PBE0": 2.3, "HISS": 0.0, "HSE06, relaxed": 2.4}, "range_in_decades": 2.5, "H's_rate_over_D's": 1.8}, "250 °C": {"prefactor_THz": 120.0, "log10_of_the_rate_per_second": {"HSE06": 5.5, "DD-PBE0": 5.6, "HISS": 3.9, "HSE06, relaxed": 5.7}, "range_in_decades": 1.8, "H's_rate_over_D's": 1.5}, "400 °C": {"prefactor_THz": 100.0, "log10_of_the_rate_per_second": {"HSE06": 7.3, "DD-PBE0": 7.4, "HISS": 6.1, "HSE06, relaxed": 7.4}, "range_in_decades": 1.4, "H's_rate_over_D's": 1.4}}, "notes": ["At the saddle, in r²SCAN, the highest filled level lies over the conduction edge or within 0.3 eV of it, so in a larger cell the band may take its electrons."]}, {"hop": "H moves among the metals", "saddles_on_the_way": 1, "H_moves_Å": [3.15], "film's_change": {"furthest_move": "O by 1.31 Å", "move_over_0.5_Å": "3 O", "bonds_broken": "3 In–O", "bonds_made": "3 In–O"}, "saddle": {"its_unstable_mode_moves_most": "H", "hydrogen": [{"nearest_O_Å": 2.227, "its_metals": "In at 1.83 Å (5 O), In at 2.21 Å (5 O), In at 2.39 Å (6 O)", "Bader_charge_e": -0.43}], "atoms_within_3.5_Å_of_the_moving_H_xyz": "H 0.00 0.00 0.00; In 1.38 1.00 0.67; In -1.86 -0.96 0.71; O -0.09 -2.14 0.61; O 0.15 2.27 -0.57; In -0.84 1.07 -1.96; O -1.98 -0.65 -1.35; O 0.73 0.21 2.60; In 1.30 -2.73 -0.76; In 1.16 -1.86 2.28; O 1.06 0.61 -2.94; O 3.00 0.81 -0.77; O 2.96 -0.81 1.48", "imaginary_wavenumber_cm⁻¹": 247}, "end": {"hydrogen_is": "H on metal", "hydrogen": [{"nearest_O_Å": 2.433, "its_metals": "In at 1.88 Å (5 O), In at 1.99 Å (5 O)", "Bader_charge_e": -0.46}]}, "end_over_the_start_eV": {"r²SCAN": 0.67, "HSE06": 0.6, "DD-PBE0": 0.61, "HISS": 0.53, "HSE06, relaxed": 0.59}, "barrier_eV": {"r²SCAN": 1.11, "HSE06": 1.06, "DD-PBE0": 1.07, "HISS": 1.09, "HSE06, relaxed": 1.06}, "barrier's_range_across_methods": {"eV": 0.05, "percent_of_their_mean": 5}, "zero-point_change_eV": 0.0, "rates": {"100 °C": {"prefactor_THz": 11.0, "log10_of_the_rate_per_second": {"r²SCAN": -1.9, "HSE06": -1.3, "DD-PBE0": -1.4, "HISS": -1.7, "HSE06, relaxed": -1.2}, "range_in_decades": 0.7, "H's_rate_over_D's": 1.2}, "250 °C": {"prefactor_THz": 12.0, "log10_of_the_rate_per_second": {"r²SCAN": 2.4, "HSE06": 2.8, "DD-PBE0": 2.8, "HISS": 2.6, "HSE06, relaxed": 2.9}, "range_in_decades": 0.5, "H's_rate_over_D's": 1.2}, "400 °C": {"prefactor_THz": 12.0, "log10_of_the_rate_per_second": {"r²SCAN": 4.8, "HSE06": 5.1, "DD-PBE0": 5.1, "HISS": 4.9, "HSE06, relaxed": 5.2}, "range_in_decades": 0.4, "H's_rate_over_D's": 1.2}}}]}], "note_on_the_runs": "A run of rough relaxations has up to four, with the time of all and the steps of the longest.", "run_times": ["rough r²SCAN relaxations of a search, in our DFT code, 10 runs (151 atoms): 124 to 623 s each on 4 vCPUs (AMD EPYC).", "rough r²SCAN bands, with their saddles and descents, in our DFT code, 49 runs (151 atoms): 163 to 7,742 s each on 4 vCPUs (AMD EPYC, Intel Xeon).", "r²SCAN saddle search and single point, in our DFT code, 6 runs (151 atoms): 169 to 578 s each on 8 vCPUs (AMD EPYC, Intel Xeon).", "single points in HSE06, DD-PBE0, HISS, with the search for lower states, in our DFT code, 9 runs (151 atoms): 546 to 1,075 s each on 16 vCPUs (AMD EPYC, Intel Xeon).", "HSE06 saddle search and single point, in our DFT code, 5 runs (151 atoms): 621 to 1,641 s each on 16 vCPUs (AMD EPYC, Intel Xeon).", "r²SCAN relaxation and single point, in our DFT code, 5 runs (151 atoms): 136 to 446 s each on 8 vCPUs (AMD EPYC, Intel Xeon).", "HSE06 relaxation and single point, in our DFT code, 5 runs (151 atoms): 344 to 932 s each on 16 vCPUs (AMD EPYC, Intel Xeon).", "the whole cell's rough r²SCAN force constants, by finite differences, in our DFT code, 7 runs (151 atoms): 135 to 160 s each on one H100.", "single points in HSE06, DD-PBE0, HISS, with the search for lower states, in our DFT code (151 atoms): 1,240 s on 32 vCPUs (AMD EPYC)."]}